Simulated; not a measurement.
{"formula": "AcPd3Au2", "space_group": "P6/mmm", "property": "Bader charges", "method": {"name": "r²SCAN, with Bader's analysis of the density", "program": "our DFT code", "known_error": "In our tests on over 100 crystals, our DFT code's and VASP's mean charges of an element differed by 0.01 e in the median, and by about 0.3 e at most, in perchlorates, where our DFT code's match a calculation with all the electrons."}, "notes": ["A Bader charge is not an oxidation state: in a salt it's usually smaller, and in an alloy it also counts how the atoms share the space.", "Our own script averages the atoms' charges, and gives any maximum of the density on a bond between two like atoms of a non-metal or metalloid to those atoms.", "Electrons between the atoms, as in an electride, count as an atom's unless the density has a maximum there.", "The values leave out spin–orbit coupling."], "structure": {"cell": {"a": 5.598, "c": 4.439}, "sites": [["Ac", "1a", 0, 0, 0], ["Pd", "3g", 0.5, 0, 0.5], ["Au", "2c", "1/3", "2/3", 0]], "relaxed_in": "r²SCAN", "starting_structure": "a calculated one from the Alexandria database"}, "values": {"mean_charges_e": {"Ac": 1.91, "Pd": -0.29, "Au": -0.52}, "mean_basin_volumes_Å3": {"Ac": 24.2, "Pd": 18.8, "Au": 20.0}}, "ground_state": {"method": "r²SCAN", "program": "our DFT code", "energy_above_hull_meV_per_atom": 0, "magnetic_order": "none"}, "run_times": {"this_property": ["Our DFT code, r²SCAN single point with Bader charges (6 atoms, 891 k-points): 23 s on 4 vCPUs (Intel Xeon)."]}}